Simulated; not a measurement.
{"formula": "Ba2Pd5Au12", "space_group": "R-3m", "property": "plasma frequency and Fermi velocity", "method": {"name": "r²SCAN", "program": "The DFT code and BoltzTraP2 26.3.1", "known_error": "In our tests on 28 metals, its plasma frequencies missed the measured ones by 13% in the median and were mostly too high, most of all in the magnets Fe and FeSn, at 1.7 and 2.6 times the measured."}, "notes": ["BoltzTraP2 interpolated the bands from 1248 irreducible k-points. The sums over the Fermi surface are at 300 K, without spin–orbit coupling. The plasma frequency is Drude's, unscreened. All electrons are taken to have one mean free path λ, which isn't calculated. Correlations that make electrons heavier are left out."], "structure": {"cell": {"a": 9.629, "c": 13.86}, "sites": [["Ba", "6c", 0, 0, 0.3355], ["Pd", "6c", 0, 0, 0.0985], ["Pd", "9d", 0.5, 0, 0.5], ["Au", "18f", 0.2972, 0, 0], ["Au", "18h", 0.1642, 0.8358, 0.1793]], "relaxed_in": "r²SCAN", "starting_structure": "a calculated one from the Alexandria database"}, "values": {"plasma_frequency_eV": 3.77, "rms_fermi_velocity_1e5_m_per_s": 6.09, "resistivity_times_mean_free_path_1e-16_ohm_m2": 22.3, "lowest_plasma_frequency_eV": 3.4, "highest_plasma_frequency_eV": 4.42, "resistivity_times_mean_free_path_along_best_axis_1e-16_ohm_m2": 16.8, "resistivity_times_mean_free_path_along_worst_axis_1e-16_ohm_m2": 26.7}, "ground_state": {"method": "r²SCAN", "program": "dft", "energy_above_hull_meV_per_atom": 3, "magnetic_order": "none"}, "notes_on_the_results": {"notes": ["The plasma frequency is 3.40 eV in the ab plane and 4.42 along c, with a root mean square of 3.77. On their own k-mesh, these sums have 0.29 states per eV and atom at the Fermi level.", "The resistivity times λ is 26.7 × 10⁻¹⁶ Ω m² in the ab plane and 16.8 along c, with a harmonic mean of 22.3."]}, "run_times": {"this_property": ["r²SCAN single point with band energies, 11 runs (19 atoms, 112 k-points): from 22 s (bands at 31 k-points) to 2.6 min (bands at 416 k-points) on 16 vCPUs, summing to 17 min.", "BoltzTraP2, band interpolation and Boltzmann transport, 5 runs (19 atoms, 7 bands): from 3 s (31 irreducible k-points) to 11 s (1,248 irreducible k-points) on 4 vCPUs (AMD EPYC), summing to 27 s.", "Together these used 4.7 vCPU-hours."]}}